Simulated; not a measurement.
{"formula": "CaAg4F6", "space_group": "P1", "property": "band gap under pressure", "method": {"name": "r²SCAN, from cells of slightly less and more volume with the shape and atoms relaxed, at 0 K", "program": "dft", "known_error": "In our tests of r²SCAN on nine mostly stiff crystals without moments, the gap's dE/d ln V was on average 1.0 eV from the measured one and its dE/dP 7 meV per GPa, though a soft crystal's error per GPa can be many times that."}, "notes": ["The remaining notes are on the crystal's structure and ground state.", "r²SCAN puts Cu's and Ag's filled d levels too high, so such a compound's gap is typically 1 to 2 eV too narrow, and can close."], "caution": "Some of these results are doubtful; see the notes after them.", "structure": {"cell": {"a": 3.437, "b": 6.645, "c": 7.071, "alpha": 94.15, "beta": 100.74, "gamma": 92.84}, "sites": [["Ag", "1a", 0, 0, 0], ["Ag", "1a", -0.1061, 0.3175, 0.67], ["Ag", "1a", 0.5626, 0.6066, 0.9673], ["Ag", "1a", 0.6394, 0.2778, 0.2509], ["Ca", "1a", 0.3336, 0.808, 0.514], ["F", "1a", -0.1791, 0.0037, 0.4287], ["F", "1a", 0.0619, 0.3574, 1.0188], ["F", "1a", 0.4541, 0.0646, 0.7659], ["F", "1a", 0.2067, 0.7574, 0.1833], ["F", "1a", 0.2684, 0.4583, 0.4538], ["F", "1a", 0.9, 0.7034, 0.7103]], "relaxed_in": "r²SCAN", "starting_structure": "a calculated one from the Alexandria database"}, "values": {"gap_slope_with_pressure_meV_per_GPa": -13.6, "gap_slope_with_log_volume_eV": 0.89, "least_direct_gap_slope_with_log_volume_eV": 0.03, "hydrostatic_bulk_modulus_GPa": 65.3}, "ground_state": {"method": "r²SCAN", "program": "dft", "energy_above_hull_meV_per_atom": 52, "band_gap_eV": 1.11, "magnetic_order": "none"}, "notes_on_the_results": {"notes": ["With 2% less and more volume (steps of 0.02 in ln V), and the shape and atoms relaxed, the pressure changes by +1.40 and −1.21 GPa, which is a bulk modulus of 65.3 GPa. Each 1% of volume changes a by 0.51%, b by 0.37% and c by −0.06%, and the angles too.", "The r²SCAN gap changes by −17 meV when squeezed and by +18 meV when stretched, so dE/d ln V is 0.89 eV and dE/dP is −13.6 meV per GPa.", "The least direct gap changes by −2 meV when squeezed and by −1 meV when stretched, so its dE/d ln V is 0.03 eV and its dE/dP is −0.5 meV per GPa. The two sides differ, so that slope is rough.", "A slope of under 1 eV in the volume is within the method's error, so even its sign is unsure.", "The remaining notes are on the crystal's structure and ground state.", "The crystal's relaxation moved far from the starting structure."]}, "run_times": {"this_property": ["r²SCAN relaxation in a fixed cell, 9 runs (11 atoms, 264 k-points): from 11 s (1 step) to 48 s (5 steps) on 16 vCPUs (AMD EPYC), summing to 4.9 min.", "r²SCAN single point with band energies (11 atoms, 72 k-points, bands at 68 k-points): 26 s on 4 vCPUs (AMD EPYC).", "r²SCAN single point with band energies, 2 runs (11 atoms, bands at 112 k-points): 13 s (63 k-points) and 14 s (72 k-points) on 16 vCPUs (AMD EPYC).", "Together these used 87 vCPU-minutes."]}}